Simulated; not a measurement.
{"formula": "SrCaRh2N2", "space_group": "P-4m2", "property": "plasma frequency and Fermi velocity", "method": {"name": "r²SCAN", "program": "The DFT code and BoltzTraP2 26.3.1", "known_error": "In our tests on 28 metals, its plasma frequencies missed the measured ones by 13% in the median and were mostly too high, most of all in the magnets Fe and FeSn, at 1.7 and 2.6 times the measured."}, "notes": ["BoltzTraP2 interpolated the bands from 192 irreducible k-points. The sums over the Fermi surface are at 300 K, without spin–orbit coupling. The plasma frequency is Drude's, unscreened. All electrons are taken to have one mean free path λ, which isn't calculated. Correlations that make electrons heavier are left out."], "values": {"plasma_frequency_eV": 5.15, "rms_fermi_velocity_1e5_m_per_s": 6.73, "resistivity_times_mean_free_path_1e-16_ohm_m2": 12.8, "lowest_plasma_frequency_eV": 2.25, "highest_plasma_frequency_eV": 6.1, "resistivity_times_mean_free_path_along_best_axis_1e-16_ohm_m2": 9.26, "resistivity_times_mean_free_path_along_worst_axis_1e-16_ohm_m2": 56.0}, "structure": {"cell": {"a": 3.749, "c": 7.366}, "sites": [["Sr", "1a", 0, 0, 0], ["Ca", "1d", 0, 0, 0.5], ["Rh", "2f", 0.5, 0.5, 0.2711], ["N", "2g", 0, 0.5, 0.2678]], "relaxed_in": "r²SCAN", "starting_structure": "a calculated one from the Open Quantum Materials Database"}, "ground_state": {"method": "r²SCAN", "program": "dft", "energy_above_hull_meV_per_atom": 0, "magnetic_order": "none"}, "notes_on_the_results": {"notes": ["The plasma frequency is 6.10 eV in the ab plane and 2.25 along c, with a root mean square of 5.15. On their own k-mesh, these sums have 0.39 states per eV and atom at the Fermi level.", "The resistivity times λ is 9.26 × 10⁻¹⁶ Ω m² in the ab plane and 56.0 along c, with a harmonic mean of 12.8."]}, "run_times": {"this_property": ["r²SCAN single point with band energies, 3 runs (6 atoms, 432 k-points): from 19 s (bands at 90 k-points) to 44 s (bands at 320 k-points) on 4 vCPUs (AMD EPYC), summing to 88 s.", "BoltzTraP2, band interpolation and Boltzmann transport, 2 runs (6 atoms, 6 bands): 6 s (90 irreducible k-points) and 7 s (192 irreducible k-points) on 4 vCPUs (AMD EPYC).", "Together these used 6.7 vCPU-minutes."]}}